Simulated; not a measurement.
{"formula": "Y6GeSi2S3", "space_group": "C2/m", "property": "optical response and colour of a metal", "method": {"name": "r²SCAN", "program": "dft", "known_error": "In our tests on 21 metals, its reflectance near 633 nm missed the measured one by 4 percentage points in the median, but by 19 to 28 in copper, TiN and AuAl₂, and in an earlier test by 38 in VN."}, "notes": ["The spectrum is that of independent particles, without local fields or spin–orbit coupling. The free electrons' damping isn't calculated, but taken as 0.1 eV. The transitions between bands are smeared by 0.1 eV, and their lifetimes, which would smooth peaks and dips, are left out.", "A reflectance is a flat surface's at normal incidence, and the colour is that of its mirror reflection in daylight. They and ε are means over polarisations. The film is free-standing and has that mean ε, and the sunlight is AM1.5G. The sphere is far smaller than the wavelength, and a value for a range is a mean over photon energy.", "The lowest plasmon is taken as the first energy at which ε₁ rises through zero with an ε₂ under 2, or under 5 if that zero is sharp. The strongest peak of energy loss can lie far higher. Over 8 eV ε₁ often grazes zero, so the plasmon can be many eV wide, and another zero could have counted. Its energy hasn't been tested against measurement."], "values": {"unscreened_plasma_energy_of_free_electrons_eV": 2.46, "least_unscreened_plasma_energy_over_polarisations_eV": 2.1, "polarisation_of_plasmon_and_onset": "in the direction in which the crystal conducts best", "lowest_plasmon_eV": 16.13, "interband_onset_eV": null, "reflectance_percent": {"450 nm": 33, "550 nm": 35, "633 nm": 37, "650 nm": 38}, "permittivity_at_633_nm": {"ε1": 4.0, "ε2": 9.6}, "interband_ε2": {"0.5 eV": 20, "0.75 eV": 14, "1 eV": 13, "1.25 eV": 14, "1.5 eV": 13, "2 eV": 9.3, "3 eV": 7.8, "5 eV": 6.8}, "colour_CIELAB": {"L*": 66, "a*": 0, "b*": 2, "C*": 2}, "sunlight_absorbed_by_an_opaque_piece_percent": 60, "daylight_through_a_10_nm_film_percent": 43, "width_of_hyperbolic_range_eV": 0.0, "absorption_of_a_small_sphere_in_water_um2_per_um3": {"400 to 700 nm": 17, "700 to 1350 nm": 7.7}, "mean_interband_ε2_from_800_to_2500_nm": 14}, "structure": {"cell": {"a": 17.684, "b": 4.039, "c": 8.118, "beta": 103.73}, "sites": [["Y", "4i", 0.1662, 0, 0.0863], ["Y", "4i", 0.1677, 0, 0.5812], ["Y", "4i", 0.4989, 0, 0.7512], ["Ge", "2a", 0, 0, 0], ["Si", "4i", 0.3333, 0, 0.6664], ["S", "2c", 0, 0, 0.5], ["S", "4i", 0.3334, 0, 0.1665]], "relaxed_in": "r²SCAN", "starting_structure": "a calculated one from the Alexandria database"}, "ground_state": {"method": "r²SCAN", "program": "dft", "energy_above_hull_meV_per_atom": 49, "magnetic_order": "none"}, "notes_on_the_results": {"notes": ["The free electrons' plasma energy is 2.46 eV (2.6 at 49° from a, 2.6 along b and 2.1 at 35° from c). The plasmon is given for light polarised in the direction in which the crystal conducts best. That polarisation's ε₁ first rises through zero at 0.79 eV, but with an ε₂ of 18 that is too damped to count as a plasmon. The lowest zero that is sharp, or has little loss, is the plasmon at 16.13 eV.", "For light polarised in the direction in which the crystal conducts best, the ε₂ of the transitions between bands is already over 1 at 0.3 eV, the lowest energy that is looked at, so no onset is given. A clear window, in which it stays under 1 just above the plasmon, is looked for only where the plasmon lies under 5 eV.", "At 633 nm, depending on the polarisation, the reflectance runs from 36 to 38%, a contrast of 3 points by the unrounded values.", "The absorption of a small sphere of it in water has no strong, clear peak between 0.5 and 5 eV, but rises to 46 μm² per μm³ by 5 eV. The sphere's plasmon needs ε₁ near −3.5 and a small ε₂.", "From 6.28 eV to 7.41 eV, ε₁ is negative for one polarisation and positive for another, and that is the widest of several such stretches. But to count as hyperbolic it has to be larger in size than ε₂ in both, and no such range is 0.05 eV wide. Within that stretch it comes nearest at 7.14 eV, where ε is −1.1 + 6.3i at 49° from a and 1.1 + 6.6i at 35° from c."]}, "run_times": {"this_property": ["r²SCAN single point with independent-particle optics (12 atoms, 240 k-points, 120-point k-mesh for the optics, 163 bands, k·p interpolation between the k-points): 43 s on 16 vCPUs (Intel Xeon)."]}}